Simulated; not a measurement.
{"formula": "La8PTe4S3", "space_group": "R-3m", "property": "vacancy", "of": {"defect": "S vacancy", "charge": 0}, "method": {"name": "r²SCAN+rVV10 supercell, relaxed in a fixed cell", "program": "dft", "known_error": "In 25 pure metals the vacancy's energy was 0.3 eV from the measured one on average and up to 1.1 eV off; no alloy or metallic compound was checked, and of magnetic compounds only two oxides, whose O vacancies were 0.3 and 0.9 eV too high."}, "notes": ["It is in a supercell of 64 atoms that repeats every 12.4 Å.", "Its cell was run without spin, so no moment was looked for.", "In the compound the chemical potential of S is at most its element's, and wherever it is lower, the vacancy costs less by as much.", "The values leave out spin–orbit coupling."], "structure": {"cell": {"a": 8.639, "c": 21.993}, "sites": [["La", "6c", 0, 0, 0.2628], ["La", "18h", 0.1657, 0.8343, 0.0707], ["P", "3a", 0, 0, 0], ["Te", "3b", 0, 0, 0.5], ["Te", "9d", 0.5, 0, 0.5], ["S", "9e", 0.5, 0, 0]], "relaxed_in": "r²SCAN+rVV10", "starting_structure": "a calculated one from the Alexandria database"}, "values": {"formation_energy_with_its_atom_put_in_its_element_eV": 5.64, "the_same_with_no_atom_moved_eV": 5.67, "element_as": "orthorhombic S₈ (space group Fddd)", "change_of_net_moment_muB": null}, "ground_state": {"method": "r²SCAN+rVV10", "program": "dft", "energy_above_hull_meV_per_atom": 0, "magnetic_order": "none"}, "notes_on_the_results": {"notes": ["Relaxing moves the nearest atoms: 6 La by 0.04 Å outwards on average.", "A learned potential (PET-OMat) gave DFT its first guess, and found no other low minimum by pushing the atoms around this vacancy."]}, "run_times": {"this_property": ["The learned potential PET-OMat, relaxations of a supercell with a vacancy (63 atoms, 1 defect position): 32 s on 16 vCPUs (AMD EPYC).", "r²SCAN+rVV10 relaxation in a fixed cell, 2 runs (3×3×3 k-mesh, 4 steps): 87 s (63 atoms) and 94 s (64 atoms) on 16 vCPUs (AMD EPYC).", "r²SCAN+rVV10 single point, 4 runs: from 9 s (16 atoms, 108 k-points) to 2.9 min (63 atoms, 108 k-points) on 16 vCPUs, summing to 4.4 min.", "Together these used 2.1 vCPU-hours.", "Its runs, timed or not, include those on the perfect crystal, but not any shared ones behind its element's energy."]}}